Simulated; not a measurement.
{"formula": "LiNi2Br6", "space_group": "C2/m", "property": "band gap", "method": {"name": "HSE06, without phonons or spin–orbit coupling", "program": "dft", "known_error": "In our tests HSE06 and r²SCAN disagreed on which magnets are half-metals, as on Co₂MnSi and Co₂FeSi, and we have no test of one spin's gap against measurement."}, "notes": ["HSE06 exaggerates a metal's splitting of the spins, and can make a half-metal of one that really has no such gap, or no moments.", "The calculation keeps the crystal's symmetry, so it could miss a gap that needs orbitals or charges to order, or atoms to pair.", "The remaining notes are on the crystal's structure and ground state.", "r²SCAN+U+rVV10 can choose the wrong magnetic order, or give one to a crystal that really has none."], "caution": "The crystal's structure or ground state is in some doubt; see the notes after the results.", "structure": {"cell": {"a": 12.283, "b": 3.633, "c": 10.209, "beta": 112.72}, "sites": [["Li", "2a", 0, 0, 0], ["Ni", "4i", 0.3314, 0, 0.6674], ["Br", "4i", 0.014, 0, 0.2619], ["Br", "4i", 0.3273, 0, 0.4171], ["Br", "4i", 0.3253, 0, 0.9071]], "relaxed_in": "r²SCAN+U+rVV10 (U = 2.4 eV on Ni)", "starting_structure": "a calculated one from the Alexandria database"}, "values": {"band_gap_eV": 0.0, "gap_of_one_spin_eV": 3.25, "sizes_of_the_largest_moments_within_atomic_spheres_μB": {"Ni": 1.55, "Br": 0.14}}, "ground_state": {"method": "r²SCAN+U+rVV10", "program": "dft", "energy_above_hull_meV_per_atom": 81, "band_gap_eV": 0.0, "magnetic_order": "ferromagnetic"}, "notes_on_the_results": {"notes": ["It is a half-metal in HSE06: the minority spin has a gap of 3.25 eV, with the Fermi level about 0.2 eV above the gap's lower edge.", "In r²SCAN+U+rVV10 it isn't a half-metal.", "The remaining notes are on the crystal's structure and ground state.", "The crystal comes out as a metal with its U, which suits insulators: a U favours moments, and an order of charges or orbitals that would open a gap can be missed."]}, "run_times": {"this_property": ["HSE06 single point with band energies, 2 runs (9 atoms, 100 k-points, bands at 10 k-points, spin-polarised): 80 to 88 s each on 16 vCPUs (Intel Xeon).", "PBEsol+U single point, 2 runs (9 atoms, 16 k-points, spin-polarised): 7 s each on 4 vCPUs (Intel Xeon).", "PBEsol+U search for the lowest filling of the orbitals (9 atoms, 16 k-points, spin-polarised, light settings): 6 s on 4 vCPUs (Intel Xeon).", "Together these used 46 vCPU-minutes."]}}